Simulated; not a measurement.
{"material": "amorphous SiO₂/largely crystalline HfO₂ with an oxide layer of Al", "family": "dipole layers between amorphous silica and largely crystalline hafnia", "design": {"dopant": "Al", "codopant": null, "share": 50}, "added_cations_1e14_per_cm2": {"Al": 7.26}, "method": "Learned potentials made this structure. NEP89 quenched the two films, and PET-MAD relaxed them, and then, with every mass set to 25 u, melted the middle of the stack at 5000 K, held it at 3200 K for 4.5 ps, cooled it to 1400 K in 9 ps and then to 100 K, and relaxed it. r²SCAN at 500 eV (PAW, Γ point, dipole correction) then relaxed it for up to 12 steps, towards 0.12 eV/Å. Atoms tagged 0 stayed where the potentials put them, and those tagged 2 moved as one body. The undoped stacks' and crystalline oxides' values were calculated beforehand in the DFT code, with the same PAW files. A threshold shift is the vacuum step of a blank, which is the same stack with a layer of HfO₂, less this stack's.", "check_against_measurements": "This method missed its check: for six elements, differences between mean shifts were 0.32 V off, where 0.25 was allowed and predicting no change gives 0.44. That supports a large change's direction, and not its size. The other quantities are unchecked. Measured with Al alone, in other stacks: +40 mV for each 10¹⁴/cm² (Suarez-Segovia et al., IEEE Electron Device Letters), and +0.12 V for 0.56 nm of its oxide (Zheng et al., IEEE Transactions on Electron Devices, 2022).", "limits": "There is no silicon channel, gate metal or fixed charge, and the layer was put at the interface by hand. The potentials have no explicit long-range electrostatics. PET-MAD's energies favour large dipoles more than r²SCAN's do, so it probably exaggerates differences between layers. The slab's free faces can set its gap. The melt's height is fixed by an assumed volume for each oxide, which the added thickness mostly repeats.", "note": "This is one small glass. Its step scatters from glass to glass by 0.6 to 1.2 V, depending on the layer, so only the mean of many is a prediction. A state's shares are as the DFT code divides it among the atoms, and another division would give other shares.", "zero_of_the_shifts": "The blank only adds HfO₂ to HfO₂, which should shift nothing, yet its vacuum step lies 0.26 ± 0.05 V from that of the stack with no layer, for an unknown cause. So the zero of these shifts is unsure by about that much, and those from the blank were mostly more negative than the measured ones.", "threshold_shift_of_all_cells_V": {"mean": 0.183, "standard_error": 0.08, "cells": 128, "mean_from_the_stack_with_no_layer": 0.448}, "r2SCAN": {"vacuum_step_hafnia_less_silica_eV": -1.706, "slab_gap_eV": 3.687, "highest_filled_state_shares": {"O": 0.94, "Si": 0.0, "Hf": 0.02, "Al": 0.03}, "lowest_empty_state_shares": {"O": 0.4, "Si": 0.0, "Hf": 0.59, "Al": 0.01}, "threshold_shift_V": 0.91, "largest_force_left_eV_per_angstrom": 0.111, "dopants": {"Al": {"effective_coordination_number": 4.01, "oxygen_bond_angstrom": 1.78, "share_of_its_oxygens_on_Si": 0.17, "share_of_its_oxygens_on_Hf": 0.74}}, "Si_O_Si_bridges": 46, "oxygens_on_one_Si": 4, "O_O_bonds": 0}, "structure_from_the_learned_potentials": {"cell_angstrom": [10.5, 10.5, 28.0], "elements": "O Si O O Si O O O Si O O O Si Si O O Si O O Si Si Si O O O O O O O Si Si O O Si O Si Si O Si O O O O O O O Si O O Si O Si O Si O Si O O O Si O O O Si O O Si Si O O O O O O Hf O O Hf O Hf O Hf O O Hf O O O O O O Hf O O Hf Hf O O Hf O Hf O O O O O O Hf Hf Hf O Hf O Hf Hf O Hf O O O O Hf O O O Hf Hf O O Hf O O O Hf O O Hf O O O Hf O O O Al O O O O Al O Al O Al Al Al O O O Al O Al O O", "tags": "11101001111001111000000001101101110011010000100011111010011010010000101122212222121121212211212111112211211111222112112211221221122212111222122111111111111111111111", "positions_angstrom": [[0.481, 8.512, 12.484], [9.804, 9.466, 11.896], [5.99, 6.195, 8.91], [5.727, 4.44, 7.135], [2.978, 8.188, 10.782], [9.86, 3.636, 5.736], [4.069, 10.345, 7.474], [7.573, 7.848, 10.316], [0.642, 1.65, 11.67], [6.755, 3.784, 9.432], [6.133, 7.724, 12.715], [3.89, 1.062, 5.132], [5.192, 7.603, 5.92], [6.081, 0.948, 10.764], [0.798, 5.084, 10.001], [3.222, 5.724, 8.922], [1.648, 6.153, 9.109], [2.062, 2.992, 5.484], [9.553, 6.292, 5.894], [6.739, 4.906, 8.293], [4.602, 10.347, 5.929], [10.162, 10.208, 6.362], [0.714, 2.523, 7.672], [4.682, 3.587, 5.048], [3.867, 2.398, 7.39], [8.422, 8.935, 12.583], [2.171, 1.411, 12.129], [0.279, 1.008, 5.564], [8.897, 2.273, 8.965], [8.513, 8.64, 9.23], [3.622, 2.554, 5.771], [1.734, 7.596, 9.9], [4.747, 1.271, 11.641], [7.07, 8.548, 11.713], [6.201, 0.14, 6.096], [4.479, 6.776, 8.763], [1.714, 7.897, 13.341], [0.564, 1.396, 10.082], [4.22, 1.172, 8.416], [3.138, 1.352, 9.592], [7.399, 4.626, 5.16], [4.439, 8.884, 5.222], [8.222, 4.952, 7.607], [5.248, 6.187, 5.125], [5.66, 1.092, 9.183], [1.017, 6.368, 7.601], [5.783, 4.693, 5.543], [9.318, 7.638, 8.229], [10.414, 5.718, 12.427], [10.384, 4.601, 11.294], [2.983, 9.762, 11.005], [3.278, 0.835, 11.125], [10.164, 0.511, 12.323], [8.778, 4.847, 6.06], [6.446, 9.951, 11.203], [7.301, 9.563, 6.599], [8.658, 9.953, 5.82], [0.379, 3.197, 11.969], [2.912, 7.585, 12.291], [10.303, 7.266, 6.985], [7.343, 1.925, 11.074], [10.142, 0.188, 7.916], [4.367, 7.405, 7.29], [8.016, 3.04, 10.09], [7.586, 9.566, 8.202], [0.325, 8.695, 6.331], [10.347, 1.604, 8.683], [0.586, 2.57, 6.056], [8.889, 4.206, 10.781], [6.732, 8.081, 6.197], [9.555, 9.402, 10.272], [4.339, 7.826, 9.986], [8.754, 9.443, 20.938], [5.255, 6.721, 21.137], [1.756, 8.195, 22.523], [2.065, 9.0, 14.533], [3.497, 1.799, 22.947], [0.002, 0.358, 21.417], [5.248, 4.191, 20.941], [0.002, 5.607, 21.424], [8.627, 5.321, 17.2], [5.257, 8.194, 22.528], [3.566, 5.005, 19.305], [8.531, 2.659, 16.952], [7.003, 0.357, 21.424], [6.737, 8.14, 18.668], [7.001, 1.796, 22.952], [7.041, 5.447, 19.27], [0.005, 9.49, 22.89], [1.753, 6.72, 21.135], [5.171, 2.537, 17.742], [8.918, 3.946, 18.815], [1.752, 1.471, 21.131], [8.69, 0.166, 17.4], [8.749, 2.943, 22.528], [1.744, 9.413, 18.648], [3.438, 10.456, 19.341], [3.683, 3.649, 15.849], [6.976, 1.434, 17.731], [7.161, 2.902, 19.115], [1.749, 2.942, 22.524], [7.008, 9.49, 22.9], [9.636, 4.158, 14.619], [0.318, 3.89, 17.24], [3.504, 7.05, 22.947], [5.357, 0.079, 17.243], [10.299, 2.672, 19.337], [5.406, 4.182, 18.887], [0.348, 1.854, 17.561], [2.971, 7.459, 16.035], [0.001, 1.796, 22.948], [3.503, 5.607, 21.422], [8.754, 6.721, 21.136], [3.606, 1.89, 16.638], [1.717, 4.348, 18.72], [8.752, 1.474, 21.135], [0.015, 6.65, 17.438], [0.076, 8.079, 18.984], [3.507, 9.493, 22.898], [0.006, 7.048, 22.951], [1.879, 0.296, 16.988], [8.849, 9.271, 18.825], [5.26, 9.441, 20.942], [5.253, 1.47, 21.138], [7.092, 0.521, 15.387], [8.756, 8.194, 22.525], [7.002, 5.606, 21.425], [10.467, 5.454, 19.248], [1.964, 6.046, 17.246], [3.502, 0.357, 21.421], [6.992, 4.239, 22.902], [1.759, 9.442, 20.937], [3.596, 8.306, 17.846], [5.249, 2.945, 22.526], [6.981, 0.117, 19.303], [0.106, 0.103, 19.117], [5.095, 9.373, 18.805], [8.743, 4.193, 20.944], [7.006, 7.047, 22.952], [1.749, 4.192, 20.941], [7.038, 6.588, 17.473], [10.494, 4.239, 22.898], [3.498, 4.242, 22.899], [2.243, 2.508, 18.145], [8.828, 0.39, 15.6], [6.696, 4.264, 15.405], [5.346, 5.503, 17.313], [10.479, 1.057, 15.626], [7.104, 7.326, 15.406], [5.414, 10.37, 15.433], [9.933, 6.675, 15.369], [5.647, 7.458, 14.362], [1.142, 8.425, 16.772], [8.76, 7.924, 15.401], [5.038, 4.719, 15.673], [8.389, 4.059, 15.771], [4.457, 6.262, 14.96], [4.794, 8.74, 15.206], [9.602, 9.392, 15.042], [0.058, 5.536, 14.159], [1.658, 6.557, 14.296], [0.887, 9.9, 15.617], [8.78, 7.923, 17.237], [4.18, 0.984, 15.035]]}, "structure_after_r2SCAN": {"cell_angstrom": [10.5, 10.5, 28.0], "elements": "O Si O O Si O O O Si O O O Si Si O O Si O O Si Si Si O O O O O O O Si Si O O Si O Si Si O Si O O O O O O O Si O O Si O Si O Si O Si O O O Si O O O Si O O Si Si O O O O O O Hf O O Hf O Hf O Hf O O Hf O O O O O O Hf O O Hf Hf O O Hf O Hf O O O O O O Hf Hf Hf O Hf O Hf Hf O Hf O O O O Hf O O O Hf Hf O O Hf O O O Hf O O Hf O O O Hf O O O Al O O O O Al O Al O Al Al Al O O O Al O Al O O", "tags": "11101001111001111000000001101101110011010000100011111010011010010000101122212222121121212211212111112211211111222112112211221221122212111222122111111111111111111111", "positions_angstrom": [[0.441, 8.558, 12.367], [9.754, 9.527, 11.853], [5.988, 6.192, 8.914], [5.727, 4.44, 7.135], [2.963, 8.216, 10.722], [9.86, 3.636, 5.736], [4.069, 10.345, 7.474], [7.602, 7.814, 10.276], [0.64, 1.684, 11.659], [6.75, 3.782, 9.425], [6.053, 7.762, 12.561], [3.89, 1.062, 5.132], [5.192, 7.603, 5.92], [6.084, 0.969, 10.734], [0.812, 5.048, 9.936], [3.235, 5.719, 8.927], [1.66, 6.142, 9.087], [2.062, 2.992, 5.484], [9.553, 6.292, 5.894], [6.739, 4.906, 8.293], [4.602, 10.347, 5.929], [10.162, 10.208, 6.362], [0.714, 2.523, 7.672], [4.682, 3.587, 5.048], [3.867, 2.398, 7.39], [8.383, 8.946, 12.549], [2.164, 1.429, 12.13], [0.279, 1.008, 5.564], [8.892, 2.258, 8.968], [8.514, 8.648, 9.205], [3.622, 2.554, 5.771], [1.726, 7.592, 9.861], [4.75, 1.221, 11.637], [7.055, 8.556, 11.621], [6.201, 0.14, 6.096], [4.479, 6.776, 8.763], [1.679, 7.992, 13.229], [0.577, 1.405, 10.076], [4.22, 1.172, 8.416], [3.15, 1.39, 9.594], [7.399, 4.626, 5.16], [4.439, 8.884, 5.222], [8.222, 4.952, 7.607], [5.248, 6.187, 5.125], [5.667, 1.131, 9.161], [1.017, 6.368, 7.601], [5.783, 4.693, 5.543], [9.318, 7.638, 8.229], [10.429, 5.806, 12.287], [10.392, 4.62, 11.231], [2.912, 9.788, 10.944], [3.263, 0.846, 11.116], [10.122, 0.564, 12.301], [8.778, 4.847, 6.06], [6.488, 9.964, 11.088], [7.301, 9.563, 6.599], [8.658, 9.953, 5.82], [0.389, 3.235, 11.945], [2.901, 7.629, 12.233], [10.303, 7.266, 6.985], [7.332, 1.95, 11.081], [10.142, 0.188, 7.916], [4.367, 7.405, 7.29], [8.012, 3.044, 10.079], [7.586, 9.566, 8.202], [0.325, 8.695, 6.331], [10.347, 1.604, 8.683], [0.586, 2.57, 6.056], [8.894, 4.214, 10.746], [6.732, 8.081, 6.197], [9.505, 9.469, 10.241], [4.335, 7.866, 9.948], [8.677, 9.663, 20.697], [5.178, 6.94, 20.896], [1.678, 8.414, 22.282], [2.02, 9.144, 14.369], [3.419, 2.018, 22.706], [-0.076, 0.578, 21.176], [5.171, 4.41, 20.7], [-0.076, 5.826, 21.183], [8.524, 5.517, 16.967], [5.18, 8.413, 22.287], [3.495, 5.21, 19.072], [8.435, 2.864, 16.714], [6.925, 0.576, 21.183], [6.66, 8.363, 18.438], [6.923, 2.015, 22.711], [6.956, 5.668, 19.041], [-0.072, 9.709, 22.649], [1.675, 6.939, 20.894], [5.1, 2.767, 17.476], [8.837, 4.149, 18.581], [1.674, 1.69, 20.89], [8.614, 0.381, 17.168], [8.672, 3.162, 22.287], [1.665, 9.626, 18.432], [3.366, 10.681, 19.102], [3.566, 3.854, 15.616], [6.897, 1.655, 17.504], [7.07, 3.116, 18.889], [1.672, 3.162, 22.284], [6.931, 9.709, 22.66], [9.551, 4.318, 14.423], [0.225, 4.109, 17.023], [3.427, 7.27, 22.706], [5.291, 0.301, 17.004], [10.204, 2.868, 19.101], [5.328, 4.392, 18.647], [0.279, 2.064, 17.327], [2.906, 7.639, 15.869], [-0.076, 2.015, 22.707], [3.425, 5.826, 21.181], [8.676, 6.94, 20.895], [3.531, 2.089, 16.382], [1.642, 4.559, 18.484], [8.674, 1.693, 20.894], [-0.072, 6.864, 17.233], [-0.02, 8.294, 18.784], [3.43, 9.712, 22.658], [-0.071, 7.267, 22.71], [1.817, 0.487, 16.757], [8.76, 9.484, 18.586], [5.183, 9.66, 20.701], [5.175, 1.689, 20.897], [7.041, 0.685, 15.119], [8.678, 8.413, 22.284], [6.924, 5.825, 21.184], [10.379, 5.663, 19.02], [1.877, 6.25, 17.079], [3.424, 0.576, 21.18], [6.915, 4.458, 22.661], [1.681, 9.661, 20.697], [3.534, 8.497, 17.662], [5.172, 3.164, 22.286], [6.9, 0.341, 19.068], [0.039, 0.323, 18.874], [5.021, 9.599, 18.572], [8.666, 4.412, 20.703], [6.929, 7.266, 22.712], [1.672, 4.411, 20.7], [6.957, 6.796, 17.258], [10.417, 4.458, 22.657], [3.42, 4.461, 22.658], [2.164, 2.724, 17.892], [8.769, 0.596, 15.37], [6.598, 4.467, 15.163], [5.275, 5.7, 17.076], [10.417, 1.262, 15.402], [7.02, 7.519, 15.213], [5.358, 10.572, 15.193], [9.835, 6.86, 15.16], [5.549, 7.623, 14.2], [1.065, 8.622, 16.587], [8.675, 8.118, 15.162], [4.941, 4.895, 15.441], [8.28, 4.254, 15.538], [4.354, 6.452, 14.788], [4.732, 8.939, 15.013], [9.559, 9.582, 14.878], [-0.0, 5.68, 14.018], [1.594, 6.682, 14.213], [0.823, 10.086, 15.418], [8.698, 8.127, 17.015], [4.128, 1.187, 14.795]]}, "run_times": ["melt and quench of 2 cells with the learned potential PET-MAD, 64 runs (164 atoms): 2,243 to 5,578 s each on 4 vCPUs (AMD EPYC, Intel Xeon).", "r²SCAN relaxation, 128 runs (164 atoms): 92 to 671 s each on 16 vCPUs (AMD EPYC, Intel Xeon).", "HSE06 single point, 4 runs (164 atoms): 344 to 856 s each on 16 vCPUs (AMD EPYC, Intel Xeon)."]}